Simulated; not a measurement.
{"formula": "BaYAuTeSe2", "space_group": "Cmcm", "property": "Mössbauer parameters", "of": {"nucleus": "197Au"}, "method": {"name": "r²SCAN+rVV10", "program": "dft", "known_error": "Those of linear gold(I) were 11 to 38% too small, and those of square-planar gold(III) up to 1.9 mm/s off, most of all where the measured one is near zero."}, "notes": ["Spin–orbit coupling is left out, which can move the gradients at and beside Au and Te. In our tests it moved some heavy elements' by next to nothing, and Bi's in Bi₂Se₃ by over half.", "The remaining notes are on the crystal's structure and ground state.", "Without spin–orbit coupling, a narrow gap in r²SCAN+rVV10 of a compound of Sb, Te, Hg or Tl can be too wide as well as too narrow."], "structure": {"cell": {"a": 4.258, "b": 14.599, "c": 11.135}, "sites": [["Ba", "4c", 0, 0.2262, 0.25], ["Y", "4a", 0, 0, 0], ["Au", "4c", 0, 0.5312, 0.25], ["Te", "4c", 0, 0.91, 0.25], ["Se", "8f", 0, 0.3692, 0.5547]], "relaxed_in": "r²SCAN+rVV10", "starting_structure": "a calculated one from the Open Quantum Materials Database"}, "values": {"sites": {"Au": {"isomer_shift_mm_per_s": null, "quadrupole_splitting_mm_per_s": 0.74, "Vzz_1e21_V_per_m2": 6.69, "asymmetry": 0.54, "Vzz_axis": "along a"}}}, "ground_state": {"method": "r²SCAN+rVV10", "program": "dft", "energy_above_hull_meV_per_atom": 96, "magnetic_order": "none"}, "notes_on_the_results": {"notes": ["The parameters are for atoms at rest. Velocities are for the γ ray of 77.3 keV. The splitting has the sign of eQVzz, for the ground level's tabulated quadrupole moment Q of +547 mb (Stone, IAEA, INDC(NDS)-0833, 2021).", "At Au the isomer shift comes out as −0.61 mm/s.", "By Löwdin's projections in the DFT code, Au's d orbitals hold 9.73 electrons, and dxy + dx²−y² − (dxz + dyz)/2 − dz² is 0.00, with z along the axis of Vzz. These counts move charge from anions to cations, so they compare only between sites with like neighbours, and to about 0.03 electron. A positive imbalance makes Vzz more positive, but uneven p orbitals, which aren't counted, often outweigh it.", "The isomer shift is against a source in Pt, from the density at the nucleus by a straight line that is fitted to the measured shifts of 12 sites. It misses those by nearly a fifth of their range, so the shift isn't given as a value."]}, "run_times": {"this_property": ["r²SCAN+rVV10 single point with electric field gradients (12 atoms, 120 k-points): 15 s on 4 vCPUs (Intel Xeon).", "r²SCAN+rVV10 single point (12 atoms, 120 k-points): 41 s on 4 vCPUs (AMD EPYC).", "Together these used 3.7 vCPU-minutes."]}}